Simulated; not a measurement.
{"series": "Responses to fields and strains: HfO2 with n Sn on cation sites and 1 uncompensated anion vacancy, in a cell of 32 formula units, stress-free", "what_changes": "the number n", "about": "These values are gathered from the members' own records, and the series may have further members that aren't given here. A pair of members is compared in the methods that have both. The methods disagree on it if two put it in opposite orders, each by more than any stated margin, and it's otherwise too close to tell if one is within that margin. Signs are counted likewise. A percentage is null where the mean size is within the margin. Agreement between methods doesn't show that they're right.", "quantities": [{"quantity": "the polar phase's mean static permittivity", "methods_and_checks": ["DFT, for one domain at 0 K, from structures that the learned potential PET-MAD proposed. Each functional has its own relaxations. Against measurements, the static permittivity of stress-free cells in r²SCAN+rVV10 had errors of −31 to +145% (8 values) in HfO2 and its alloys and −11 to +27% (6 values) in ZrO2 and its alloys."], "members": [{"member": "n = 0 (Hf32O63)", "r²SCAN+rVV10": 21.0, "r²SCAN": 21.7, "PBEsol": 22.3, "LDA": 21.2, "HSE06": 20.8}, {"member": "n = 1 (Hf31SnO63)", "r²SCAN+rVV10": 21.5, "r²SCAN": 22.2, "PBEsol": 22.9, "LDA": 21.7, "HSE06": 21.4}, {"member": "n = 2 (Hf30Sn2O63)", "r²SCAN+rVV10": 21.4, "r²SCAN": 22.2, "PBEsol": 22.8, "LDA": 21.6, "HSE06": 21.5}], "agreement": {"margin": 0.2, "all methods": {"on_each_member's_sign": {"agree": 3, "disagree": 0}, "on_each_pair's_order": {"agree": 2, "disagree": 0, "too_close_to_tell": 1}}, "r²SCAN against r²SCAN+rVV10": {"on_each_member's_sign": {"agree": 3, "disagree": 0}, "on_each_pair's_order": {"agree": 2, "disagree": 0, "too_close_to_tell": 1}, "mean_difference": 0.733, "mean_absolute_difference_as_percent_of_the_mean_size": 3.4, "mean_absolute_difference_in_changes_between_members_as_percent_of_their_mean_size": 20.0}, "PBEsol against r²SCAN+rVV10": {"on_each_member's_sign": {"agree": 3, "disagree": 0}, "on_each_pair's_order": {"agree": 2, "disagree": 0, "too_close_to_tell": 1}, "mean_difference": 1.37, "mean_absolute_difference_as_percent_of_the_mean_size": 6.4, "mean_absolute_difference_in_changes_between_members_as_percent_of_their_mean_size": 20.0}, "LDA against r²SCAN+rVV10": {"on_each_member's_sign": {"agree": 3, "disagree": 0}, "on_each_pair's_order": {"agree": 2, "disagree": 0, "too_close_to_tell": 1}, "mean_difference": 0.2, "mean_absolute_difference_as_percent_of_the_mean_size": 0.9, "mean_absolute_difference_in_changes_between_members_as_percent_of_their_mean_size": 0.0}, "HSE06 against r²SCAN+rVV10": {"on_each_member's_sign": {"agree": 3, "disagree": 0}, "on_each_pair's_order": {"agree": 2, "disagree": 0, "too_close_to_tell": 1}, "mean_difference": -0.0667, "mean_absolute_difference_as_percent_of_the_mean_size": 0.6, "mean_absolute_difference_in_changes_between_members_as_percent_of_their_mean_size": 60.0}}}, {"quantity": "the polar phase's e33, in C/m²", "methods_and_checks": ["DFT, for one domain at 0 K, from structures that the learned potential PET-MAD proposed. Each functional has its own relaxations. Signs are for an axis along the polarisation, as counted from the fluorite structure. This quantity wasn't checked against measurements in HfO2 or ZrO2."], "members": [{"member": "n = 0 (Hf32O63)", "r²SCAN+rVV10": -1.52, "r²SCAN": -1.38, "PBEsol": -1.45, "LDA": -1.6, "HSE06": -1.39}, {"member": "n = 1 (Hf31SnO63)", "r²SCAN+rVV10": -1.31, "r²SCAN": -1.17, "PBEsol": -1.24, "LDA": -1.39, "HSE06": -1.18}, {"member": "n = 2 (Hf30Sn2O63)", "r²SCAN+rVV10": -1.38, "r²SCAN": -1.3, "PBEsol": -1.31, "LDA": -1.43, "HSE06": -1.36}], "agreement": {"margin": 0.015, "all methods": {"on_each_member's_sign": {"agree": 3, "disagree": 0}, "on_each_pair's_order": {"agree": 3, "disagree": 0}}, "r²SCAN against r²SCAN+rVV10": {"on_each_member's_sign": {"agree": 3, "disagree": 0}, "on_each_pair's_order": {"agree": 3, "disagree": 0}, "mean_difference": 0.12, "mean_absolute_difference_as_percent_of_the_mean_size": 8.6, "mean_absolute_difference_in_changes_between_members_as_percent_of_their_mean_size": 28.6}, "PBEsol against r²SCAN+rVV10": {"on_each_member's_sign": {"agree": 3, "disagree": 0}, "on_each_pair's_order": {"agree": 3, "disagree": 0}, "mean_difference": 0.07, "mean_absolute_difference_as_percent_of_the_mean_size": 5.0, "mean_absolute_difference_in_changes_between_members_as_percent_of_their_mean_size": 0.0}, "LDA against r²SCAN+rVV10": {"on_each_member's_sign": {"agree": 3, "disagree": 0}, "on_each_pair's_order": {"agree": 3, "disagree": 0}, "mean_difference": -0.07, "mean_absolute_difference_as_percent_of_the_mean_size": 5.0, "mean_absolute_difference_in_changes_between_members_as_percent_of_their_mean_size": 14.3}, "HSE06 against r²SCAN+rVV10": {"on_each_member's_sign": {"agree": 3, "disagree": 0}, "on_each_pair's_order": {"agree": 3, "disagree": 0}, "mean_difference": 0.0933, "mean_absolute_difference_as_percent_of_the_mean_size": 6.7, "mean_absolute_difference_in_changes_between_members_as_percent_of_their_mean_size": 52.4}}}, {"quantity": "the polar phase's d33 with its plane clamped, in pm/V", "methods_and_checks": ["DFT, for one domain at 0 K, from structures that the learned potential PET-MAD proposed. Each functional has its own relaxations. Signs are for an axis along the polarisation, as counted from the fluorite structure. This quantity wasn't checked against measurements in HfO2 or ZrO2."], "members": [{"member": "n = 0 (Hf32O63)", "r²SCAN+rVV10": -3.88, "r²SCAN": -3.48, "PBEsol": -3.88, "LDA": -4.15, "HSE06": -3.45}, {"member": "n = 1 (Hf31SnO63)", "r²SCAN+rVV10": -3.34, "r²SCAN": -2.99, "PBEsol": -3.33, "LDA": -3.59, "HSE06": -2.98}, {"member": "n = 2 (Hf30Sn2O63)", "r²SCAN+rVV10": -3.56, "r²SCAN": -3.35, "PBEsol": -3.54, "LDA": -3.73, "HSE06": -3.5}], "agreement": {"margin": 0.05, "all methods": {"on_each_member's_sign": {"agree": 3, "disagree": 0}, "on_each_pair's_order": {"agree": 2, "disagree": 0, "too_close_to_tell": 1}}, "r²SCAN against r²SCAN+rVV10": {"on_each_member's_sign": {"agree": 3, "disagree": 0}, "on_each_pair's_order": {"agree": 3, "disagree": 0}, "mean_difference": 0.32, "mean_absolute_difference_as_percent_of_the_mean_size": 8.9, "mean_absolute_difference_in_changes_between_members_as_percent_of_their_mean_size": 35.2}, "PBEsol against r²SCAN+rVV10": {"on_each_member's_sign": {"agree": 3, "disagree": 0}, "on_each_pair's_order": {"agree": 3, "disagree": 0}, "mean_difference": 0.01, "mean_absolute_difference_as_percent_of_the_mean_size": 0.3, "mean_absolute_difference_in_changes_between_members_as_percent_of_their_mean_size": 3.7}, "LDA against r²SCAN+rVV10": {"on_each_member's_sign": {"agree": 3, "disagree": 0}, "on_each_pair's_order": {"agree": 3, "disagree": 0}, "mean_difference": -0.23, "mean_absolute_difference_as_percent_of_the_mean_size": 6.4, "mean_absolute_difference_in_changes_between_members_as_percent_of_their_mean_size": 18.5}, "HSE06 against r²SCAN+rVV10": {"on_each_member's_sign": {"agree": 3, "disagree": 0}, "on_each_pair's_order": {"agree": 2, "disagree": 0, "too_close_to_tell": 1}, "mean_difference": 0.283, "mean_absolute_difference_as_percent_of_the_mean_size": 7.9, "mean_absolute_difference_in_changes_between_members_as_percent_of_their_mean_size": 68.5}}}, {"quantity": "the tetragonal phase's mean static permittivity", "methods_and_checks": ["DFT, for one domain at 0 K, from structures that the learned potential PET-MAD proposed. Each functional has its own relaxations. Against measurements, the static permittivity of stress-free cells in r²SCAN+rVV10 had errors of −31 to +145% (8 values) in HfO2 and its alloys and −11 to +27% (6 values) in ZrO2 and its alloys."], "members": [{"member": "n = 0 (Hf32O63)", "r²SCAN+rVV10": 76.3, "r²SCAN": 111.0, "PBEsol": 85.4, "LDA": 59.7, "HSE06": 77.5}, {"member": "n = 1 (Hf31SnO63)", "note": "Its own record lists a doubt. In r²SCAN+rVV10 the tetragonal cell would deform if it were wholly free, so its permittivity is only that of a held cell. The other methods weren't tested for that. The tetragonal phase's ions don't respond linearly to fields of ±1 MV/cm in r²SCAN+rVV10, so its linear values may hold only for much smaller ones.", "LDA": 58.3}, {"member": "n = 2 (Hf30Sn2O63)", "note": "In every method the tetragonal cell has distorted with the cell's own period, and only 50 to 57% of the Hf and Zr that could have eight bonds keep them. That can halve its permittivity.", "r²SCAN+rVV10": 35.9, "r²SCAN": 41.9, "PBEsol": 37.2, "LDA": 34.2, "HSE06": 38.7}]}, {"quantity": "the monoclinic phase's mean static permittivity", "methods_and_checks": ["DFT, for one domain at 0 K, from structures that the learned potential PET-MAD proposed. Each functional has its own relaxations. Against measurements, the static permittivity of stress-free cells in r²SCAN+rVV10 had errors of −31 to +145% (8 values) in HfO2 and its alloys and −11 to +27% (6 values) in ZrO2 and its alloys."], "members": [{"member": "n = 0 (Hf32O63)", "r²SCAN+rVV10": 17.3, "r²SCAN": 17.7, "PBEsol": 18.3, "LDA": 17.6, "HSE06": 16.9}, {"member": "n = 1 (Hf31SnO63)", "r²SCAN+rVV10": 18.1, "r²SCAN": 18.4, "PBEsol": 19.0, "LDA": 18.2, "HSE06": 17.7}, {"member": "n = 2 (Hf30Sn2O63)", "r²SCAN+rVV10": 18.5, "r²SCAN": 18.5, "PBEsol": 19.0, "LDA": 18.2, "HSE06": 17.7}], "agreement": {"margin": 0.2, "all methods": {"on_each_member's_sign": {"agree": 3, "disagree": 0}, "on_each_pair's_order": {"agree": 2, "disagree": 0, "too_close_to_tell": 1}}, "r²SCAN against r²SCAN+rVV10": {"on_each_member's_sign": {"agree": 3, "disagree": 0}, "on_each_pair's_order": {"agree": 2, "disagree": 0, "too_close_to_tell": 1}, "mean_difference": 0.233, "mean_absolute_difference_as_percent_of_the_mean_size": 1.3, "mean_absolute_difference_in_changes_between_members_as_percent_of_their_mean_size": 33.3}, "PBEsol against r²SCAN+rVV10": {"on_each_member's_sign": {"agree": 3, "disagree": 0}, "on_each_pair's_order": {"agree": 2, "disagree": 0, "too_close_to_tell": 1}, "mean_difference": 0.8, "mean_absolute_difference_as_percent_of_the_mean_size": 4.5, "mean_absolute_difference_in_changes_between_members_as_percent_of_their_mean_size": 41.7}, "LDA against r²SCAN+rVV10": {"on_each_member's_sign": {"agree": 3, "disagree": 0}, "on_each_pair's_order": {"agree": 2, "disagree": 0, "too_close_to_tell": 1}, "mean_difference": 0.0333, "mean_absolute_difference_as_percent_of_the_mean_size": 1.3, "mean_absolute_difference_in_changes_between_members_as_percent_of_their_mean_size": 50.0}, "HSE06 against r²SCAN+rVV10": {"on_each_member's_sign": {"agree": 3, "disagree": 0}, "on_each_pair's_order": {"agree": 2, "disagree": 0, "too_close_to_tell": 1}, "mean_difference": -0.533, "mean_absolute_difference_as_percent_of_the_mean_size": 3.0, "mean_absolute_difference_in_changes_between_members_as_percent_of_their_mean_size": 33.3}}}]}